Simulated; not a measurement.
{"formula": "Tb2ZnMnO6", "space_group": "P2_1/c", "property": "magnetic ground state among collinear orders", "method": {"name": "r²SCAN+U (U = 1.7 eV on Mn)", "program": "our DFT code", "known_error": "On oxides and halides with a U in our tests, it told rightly whether a magnet has a net moment or is an antiferromagnet in 158 of 184, missed measured ordered moments by 0.3 μB on average, and gave an order to 10 of 11 that really have none. Its competing phases and elements may have used any of our builds. Put on one zero, their energies agreed within 0.13 meV per atom in nine of ten, but about one magnetic run in fifty ended in another state."}, "notes": ["The moments are spins alone, and a site's is that within a sphere whose radius is about 0.4 of its atom's shortest bond.", "Tb is calculated as trivalent, with its 4f electrons held in the core, so their moment and levels are left out. Its PAW file is pslibrary's, regenerated with an added f projector that was set by agreement with VASP.", "Tb's filled 4f level can really lie above the anions' bands, and narrow the gap greatly.", "In our tests on oxides, the gap in r²SCAN with a U missed measured ones by 0.5 eV on average, and was about as often too wide as too narrow."], "caution": "Some of these results are doubtful; see the notes after them.", "structure": {"cell": {"a": 5.258, "b": 5.585, "c": 9.16, "beta": 124.73}, "sites": [["Tb", "4e", 0.2302, 0.0704, 0.7489], ["Zn", "2a", 0, 0, 0], ["Mn", "2d", 0.5, 0, 0.5], ["O", "4e", 0.1544, 0.1851, 0.449], ["O", "4e", 0.2627, 0.7104, 0.4434], ["O", "4e", 0.3651, 0.0349, 0.2598]], "relaxed_in": "r²SCAN+U (U = 1.7 eV on Mn)", "starting_structure": "a calculated one from the Open Quantum Materials Database"}, "values": {"magnetic_order_without_4f_moments": "ferromagnetic", "kind_of_order_is_decided_in_this_method": true, "net_moment_without_4f_moments_μB_per_formula_unit": 3.0, "magnetisation_without_4f_moments_T": 0.32, "site_moments_without_4f_moments_μB": {"Mn": 2.62}, "list_of_orders": [{"order": "parallel spins", "energy_meV_per_magnetic_atom": 0}, {"order": "spins opposed in none of the Mn–Mn pairs at 5.26 Å, half at 5.36 Å and all at 5.58 Å", "energy_meV_per_magnetic_atom": 0.8}, {"order": "spins opposed in none of the Mn–Mn pairs at 5.26 Å, half at 5.36 Å and none at 5.58 Å", "energy_meV_per_magnetic_atom": 0.9}, {"order": "spins opposed in half of the Mn–Mn pairs at 5.26 Å, 3/4 at 5.36 Å and half at 5.58 Å", "energy_meV_per_magnetic_atom": 1.0}, {"order": "spins opposed in all of the Mn–Mn pairs at 5.26 Å, all at 5.36 Å and none at 5.58 Å", "energy_meV_per_magnetic_atom": 1.2}]}, "ground_state": {"method": "r²SCAN+U", "program": "our DFT code", "energy_above_hull_meV_per_atom": 0}, "notes_on_the_results": {"notes": ["By their coarse meshes of k-points, the list's energies can be several meV off.", "This is the lowest state found from ten collinear starts. The list's distances and energies, per Mn, are from rougher runs with fewer k-points, on the structure relaxed from parallel spins. With the full k-points, and relaxed only where that promised a gain, the best other state of short period (spins opposed in all of the pairs at 5.26 Å, all at 5.36 Å and none at 5.58 Å) lies 1.2 meV per Mn higher. An order that turns over less often, as with two layers up and two down, or unevenly, as with one spin in four, lies closer to parallel spins, at +0.8 meV per Mn with the full k-points, but isn't counted as the best other state. At least one more order whose period is longer than the shortest in its direction lies closer too, and isn't counted either. The list leaves out further states, from +1.7 up."]}}